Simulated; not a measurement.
{"formula": "LaPt2Ge3", "space_group": "I4/mmm", "property": "relaxed structure and formation energy", "method": {"name": "r²SCAN", "program": "our DFT code", "known_error": "On alloys and other crystals with few anions or none in our tests, it missed measured formation enthalpies by 0.05 eV per atom and volumes by 1.5% on average. Its competing phases and elements may have used any of our builds. Put on one zero, their energies agreed within 0.13 meV per atom in nine of ten, but about one magnetic run in fifty ended in another state."}, "notes": ["A learned potential took the relaxation's first steps, and DFT finished it. No distortion of lower symmetry was looked for, except any that an order of spins or orbitals brings, so the crystal may be unstable against one.", "The values with spin–orbit coupling rest on a further run, with no atom moved. All the others leave it out. In our tests on six compounds, our DFT code and VASP differed by 0.01 eV per atom on average in the coupling's effect on the formation energy.", "The hull is built from a list of measured and predicted phases of these elements, in the same method. Most of those were relaxed by a learned potential and then loosely by DFT, which in a few left the potential's cell as it was.", "In our tests the cohesive energies of 22 transition metals missed by 0.4 eV per atom on average, and a compound carries its elements' errors in proportion.", "The states at the Fermi level are averaged over about 0.1 eV.", "A label such as Pt1 counts that element's sites, in the structure's order.", "The formation energy is relative to double hcp La, fcc Pt and diamond Ge.", "Our list of phases has no other structure of this formula, so none was compared."], "values": {"formation_energy_eV_per_atom": -0.796, "energy_above_hull_meV_per_atom": 75, "cohesive_energy_eV_per_atom": 5.28, "band_gap_eV": 0.0, "states_at_fermi_level_per_eV_per_atom": 0.56, "unenhanced_sommerfeld_coefficient_mJ_per_K2_per_mol_of_atoms": 1.32, "density_g_per_cm3": 10.46, "volume_Å3_per_atom": 19.77, "magnetic_order": "none", "formation_energy_with_spin_orbit_eV_per_atom": -0.782, "band_gap_with_spin_orbit_eV": 0.0, "states_at_fermi_level_with_spin_orbit_per_eV_per_atom": 0.58, "dimensions_of_bonding": 3, "is_polar": false, "nearest_neighbours_Å": {"Ge–Ge": 2.47, "Pt–Ge": 2.5, "La–Ge": 3.27}, "neighbours": {"La": "8 Ge (4 at 3.27 and 4 at 3.37 Å) and 8 Pt (4 at 3.33 and 4 at 3.34 Å) [1 more Ge at 3.93 Å]", "Pt1": "4 Ge at 2.56 Å, 4 Pt at 3.05 Å and 4 La at 3.34 Å", "Pt2": "5 Ge at 2.50 Å and 4 La at 3.33 Å", "Ge1": "5 Pt (1 at 2.50 and 4 at 2.56 Å) and 4 La at 3.27 Å", "Ge2": "1 Ge at 2.47 Å, 2 Pt at 2.50 Å and 2 La at 3.37 Å [4 more Ge at 3.05 Å]"}, "lowest_mixture_of_other_formulas": [{"formula": "LaPt2Ge2", "space_group": "P2_1/c", "share_of_atoms": 0.833, "formation_energy_eV_per_atom": -1.045, "structure_is_from": "the Materials Project"}, {"formula": "Ge", "share_of_atoms": 0.167}], "energy_above_that_mixture_meV_per_atom": 75}, "structure": {"cell": {"a": 4.313, "c": 25.508}, "sites": [["La", "4e", 0, 0, 0.1499], ["Pt", "4d", 0, 0.5, 0.25], ["Pt", "4e", 0, 0, 0.402], ["Ge", "4e", 0, 0, 0.304], ["Ge", "8g", 0, 0.5, 0.0484]], "relaxed_in": "r²SCAN", "before_relaxation": {"source": "a guess, made by putting other elements into a known structure and scaling its cell", "space_group": "I4/mmm", "cell": {"a": 4.355, "c": 25.519}, "sites": [["La", "4e", 0, 0, 0.1525], ["Pt", "4d", 0, 0.5, 0.25], ["Pt", "4e", 0, 0, 0.4012], ["Ge", "4e", 0, 0, 0.3007], ["Ge", "8g", 0, 0.5, 0.0511]]}}, "notes_on_the_results": {"notes": ["No lower state came from starting with parallel or opposed spins."]}, "run_times": {"relaxation_and_ground_state": ["The learned potential PET-MAD, first guess at the structure, which DFT may not use (12 atoms): 11 s on 4 vCPUs (AMD EPYC).", "Our DFT code, r²SCAN single point, 8 runs (12 atoms): from 11 s (128 k-points, light settings) to 27 s (400 k-points) on 4 vCPUs, summing to 2.6 min.", "Our DFT code, r²SCAN single point, 3 runs (24 atoms, spin-polarised, light settings): from 11 s to 49 s (both of those: 64 k-points) on 16 vCPUs, summing to 89 s.", "Our DFT code, r²SCAN relaxation, 2 runs (12 atoms): 13 s (400 k-points, 5 steps) and 15 s (144 k-points, 6 steps) on 16 vCPUs (Intel Xeon).", "Our DFT code, r²SCAN single point with band energies (12 atoms, 243 k-points, bands at 127 k-points): 8 s on 16 vCPUs (AMD EPYC).", "Our DFT code, r²SCAN single point with density of states (12 atoms, 147 k-points, 1,176-point k-mesh for the density of states): 11 s on 16 vCPUs (Intel Xeon).", "Our DFT code, r²SCAN+SOC single point with density of states (12 atoms, 147 k-points, 1,176-point k-mesh for the density of states): 35 s on 16 vCPUs (Intel Xeon).", "Together these used 57 vCPU-minutes."]}}